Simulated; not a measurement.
{"formula": "BaLaAuTeSe2", "space_group": "Cmcm", "property": "point defect", "of": {"defect": "N on Te's site"}, "method": {"name": "DD-RSH-CAM supercell at one k-point, with the atoms held where r²SCAN+rVV10 left them after a search in PBEsol, and corrected for its size", "program": "VASP 6.6.1, with our DFT code for the band gap and the permittivities, and pydefect 0.10.1 for the correction", "known_error": "Four deep acceptors' levels were 0.4 to 1.2 eV deeper than measured."}, "notes": ["Charges from +1 to −1 were calculated, in a supercell of 48 atoms whose images lie 9.8 Å apart. There, at one mean-value k-point, away from Γ, VASP relaxed nine defect structures with PBEsol, and then, with r²SCAN+rVV10, the best at each charge that the defect held. A relaxation stops, often at its first step in the second functional, once it is predicted to gain under 4 meV more in the first or 8 meV in the second, and that gain is counted. One that runs out of steps may have up to 50 meV left. The size correction (after Kumagai and Oba) uses a static permittivity of 12.3 to 19.6 by axis.", "Only the nearest neighbours are listed, so longer bonds may be left out.", "A shallow level's depth isn't the hybrid's own, since the model takes its mass and permittivity from the study in r²SCAN.", "The remaining notes are on the crystal's structure and ground state.", "The gap in r²SCAN+rVV10 is typically 20 to 30% too narrow, by our tests."], "caution": "Some of these results are doubtful; see the notes after them.", "structure": {"cell": {"a": 4.371, "b": 14.642, "c": 11.563}, "sites": [["Ba", "4c", 0, 0.2272, 0.25], ["La", "4a", 0, 0, 0], ["Au", "4c", 0, 0.5272, 0.25], ["Te", "4c", 0, 0.9084, 0.25], ["Se", "8f", 0, 0.3656, 0.5664]], "relaxed_in": "r²SCAN+rVV10", "starting_structure": "a calculated one from the Open Quantum Materials Database"}, "values": {"host_band_gap_eV": 1.92, "stable_charges": [0, -1], "transition_levels": [{"charges": "0/-1", "above_valence_band_eV": 0.03, "below_conduction_band_eV": 1.9, "kind": "shallow acceptor"}]}, "ground_state": {"method": "r²SCAN+rVV10", "program": "our DFT code", "energy_above_hull_meV_per_atom": 62, "magnetic_order": "none"}, "notes_on_the_results": {"notes": ["VASP then ran DD-RSH-CAM on two of the defect's structures and on the perfect cell, with the atoms held. Those are the states that were stable in r²SCAN or might become so, and the hybrid hasn't tested any other charge. The valence-band top is the perfect cell's highest level, moved by r²SCAN's step from its k-point to the true top, and the gap of 1.9 eV is DD-RSH-CAM's by our DFT code. These values leave out spin–orbit coupling, which narrows the ground state's gap by 0.08 eV. DD-RSH-CAM's share of exact exchange falls from 100% at short range to 14% at long range, which is the inverse of the crystal's electronic permittivity, and is half way between at 0.4 Å. Where a band edge is made of d levels whose shell isn't full, DD-RSH-CAM's gap can be far too wide: by 1 to 3 eV in the monoxides from MnO to NiO (Liu et al., 2020, J. Phys.: Condens. Matter 32, 015502). In our tests it is 0.7 eV too wide in TiO₂, whose shell is empty, and in LiCoO₂, whose cobalt has no moment, it is 6.5 eV where HSE06 gives 4.2.", "As the Fermi level rises through the gap, the defect's charge goes from 0 to −1. (0/−1) is shallow: no deeper state of its hole was found, and a hydrogen-like model with a calculated band mass of 0.5 free-electron masses binds it by roughly 0.027 eV. No positive state was found to be stable in the gap.", "Counting from the valence-band top, the study from r²SCAN+rVV10's energies, in HSE06's gap of 1.8 eV, has (0/−1) shallow, about 0.027 eV from the valence-band top by a hydrogen-like model.", "At a charge of −1, it has 2 La at 2.33 Å, 1 Au at 2.43 Å and 2 Ba at 2.84 to 3.52 Å, where Te had 2 Au at 2.79 Å, 2 La at 3.19 Å and 2 Ba at 3.44 Å (of which 1 Au is now 3.54 Å away), and lies 0.3 Å off the site, and 2 La atoms have moved 0.8 Å towards the defect's site.", "In DD-RSH-CAM some of the charge is in a band at a charge of 0, so that state is left out.", "Much of the conduction-band bottom lies on La, whose 4f levels r²SCAN+rVV10 misplaces, so the defect's levels are less sure than usual.", "These further numbers aren't settled. A state at a charge of 0 isn't counted, since some of the charge is in a band. If it is counted, then by DD-RSH-CAM's own states, at 0 and −1, (0/−1) lies 0.32 eV above the valence-band top. The energy of so spread a hole depends on the cell. At its one k-point, the perfect crystal's highest filled level lies 0.10 eV below the valence-band top, and the hole gains up to 0.22 eV by exchange with itself."]}, "run_times": {"this_property": ["Our DFT code, r²SCAN DFPT permittivity and Born charges with their ground state (12 atoms, 80 k-points, further k-points of its own for the field's response): 63 s on 16 vCPUs (AMD EPYC).", "Our DFT code, RPA@r²SCAN dielectric matrix at one q-point with its ground state (12 atoms, 3 k-points, 1,544 empty bands, 150 eV screening cutoff): 46 s on 16 vCPUs (AMD EPYC).", "Our DFT code, DD-RSH-CAM single point (12 atoms, 48 k-points): 5.6 min on 16 vCPUs (Intel Xeon).", "Our DFT code, DD-RSH-CAM's screened stand-in single point with band energies (12 atoms, 48 k-points, bands at 1 k-point): 9.8 min on 16 vCPUs (Intel Xeon).", "Our DFT code, r²SCAN single point, 2 runs (12 atoms): 12 s (24 k-points) and 22 s (120 k-points) on 4 vCPUs (AMD EPYC).", "Our DFT code, r²SCAN single point with band energies (12 atoms, 24 k-points, bands at 57 k-points): 11 s on 16 vCPUs (AMD EPYC).", "Our DFT code, r²SCAN single point with band energies (12 atoms, 24 k-points, bands at 12 k-points): 21 s on 4 vCPUs (AMD EPYC).", "Our DFT code, HSE06 single point with band energies (12 atoms, 48 k-points, bands at 1 k-point): 3.9 min on 16 vCPUs (AMD EPYC).", "Our DFT code, r²SCAN single point with band energies (12 atoms, 81 k-points, bands at 4 k-points): 19 s on 4 vCPUs (AMD EPYC).", "Our DFT code, r²SCAN DFPT Γ-point phonons, permittivity and Born charges with their ground state (12 atoms, 80 k-points, further k-points of its own for the field's response): 1.8 min on 16 vCPUs (AMD EPYC).", "pydefect, finite-size charge corrections, 8 runs: 2 to 3 s each on 4 vCPUs, summing to 18 s.", "Its runs, timed or not, include those on the perfect crystal, and the semilocal search for the defect's structures."]}}